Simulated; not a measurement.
{"formula": "Ti5WAl2", "space_group": "I4/mmm", "property": "Bader charges", "method": {"name": "r²SCAN, with Bader's analysis of the density", "program": "our DFT code", "known_error": "In our tests on over 100 crystals, our DFT code's and VASP's mean charges of an element differed by 0.01 e in the median, and by about 0.3 e at most, in perchlorates, where our DFT code's match a calculation with all the electrons."}, "notes": ["Sites are numbered by element in the order of the structure's list, and are given only where an element's atoms differ by 0.05 e or more.", "A Bader charge is not an oxidation state: in a salt it's usually smaller, and in an alloy it also counts how the atoms share the space.", "Our own script averages the atoms' charges, and gives any maximum of the density on a bond between two like atoms of a non-metal or metalloid to those atoms.", "Electrons between the atoms, as in an electride, count as an atom's unless the density has a maximum there.", "The values leave out spin–orbit coupling.", "The remaining notes are on the crystal's structure and ground state.", "r²SCAN can give a metal moments that are too large, or that the real one lacks, and can choose the wrong order."], "caution": "The crystal's structure or ground state is in some doubt; see the notes after the results.", "structure": {"cell": {"a": 4.625, "c": 12.299}, "sites": [["Ti", "2a", 0, 0, 0], ["Ti", "8g", 0, 0.5, 0.1206], ["W", "2b", 0, 0, 0.5], ["Al", "4e", 0, 0, 0.2519]], "relaxed_in": "r²SCAN", "starting_structure": "a calculated one from the Alexandria database"}, "values": {"mean_charges_e": {"Ti": 0.86, "W": -2.52, "Al": -0.88}, "charges_of_unlike_sites_e": {"Ti1": 0.64, "Ti2": 0.91}, "mean_basin_volumes_Å3": {"Ti": 12.5, "W": 28.4, "Al": 20.4}}, "ground_state": {"method": "r²SCAN", "program": "our DFT code", "energy_above_hull_meV_per_atom": 36, "magnetic_order": "antiferromagnetic"}, "notes_on_the_results": {"notes": ["The remaining notes are on the crystal's structure and ground state.", "In its magnetic order, a distortion strains the crystal by up to 0.2%, which is averaged out in the structure that is given."]}, "run_times": {"this_property": ["Our DFT code, r²SCAN single point with Bader charges (16 atoms, 320 k-points, spin-polarised): 90 s on 16 vCPUs (Intel Xeon)."]}}